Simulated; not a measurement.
{"title": "H• breaking the last Ge–Ge back bond of (*Ge)GeH(OH)₂, on Ge(111), with one H on each top Ge atom", "sort": "a radical's attack on the last back bond", "process": "chemical etching, by neutral molecules or atoms in a vacuum, with no ions, light or solvent", "equation": "(*Ge)GeH(OH)₂ + H(g) → *Ge• + GeH₂(OH)₂(g)", "notation": "A star marks an atom that is bound to the rest of the solid, a dot a dangling bond, and (g) one molecule or atom in the gas.", "surface": "Ge(111), with one H on each top Ge atom. In place of one H, a further Ge atom with H, OH and OH was bound to the surface.", "molecules": ["H, hydrogen atom"], "series": [{"series": "A radical breaks one of a surface atom's bonds (the etchant: H; the surface: Ge(111), with one H on each top Ge atom; the site: 1; the bond: to *Ge (a back bond); the atom's bonds to the solid: 1; the atom that the radical attacks: the reacting one; the added atom: Ge)", "what_changes": "the atom's end groups", "here": "H(OH)₂"}], "method": {"slab": "The slab was cut from the bulk crystal, with 3 bilayers and an H-capped back. The lowest bilayer and its H are held. For this record DFT relaxed all but the 27 held atoms of the slab's 77 (Ge₅₅H₂₀O₂), in a periodic cell of 12.00 by 12.00 Å at 120° (1.25 nm²) that is 27.5 Å high.", "dft": "Plane-wave PAW DFT, with a cutoff of 540 eV (around which the plane waves fade out), a 2×2 mesh of k-points shifted from Γ by 0.5 and 0.5 of a step, Gaussian smearing of 0.01 eV and a dipole correction. Each gas is one molecule in a box, at the same cutoff. Structures were converged on r²SCAN+rVV10's own forces, to 0.03 eV/Å unless a doubt says otherwise, by our optimiser, in which a learned potential only chooses the next point. Each energy is then a single point with a search for lower electronic states, magnetic ones included. The values in HSE06-D3(BJ), rev-vdW-DF2 and RPBE are such single points on r²SCAN+rVV10's structures, and not those methods' own minima or saddles. RPBE has no dispersion term, so can put a state that dispersion binds, as it does a large adsorbed molecule, far too high.", "search": "Paths were searched with the potential PET-MAD (PET-MAD-S 1.6, learned from r²SCAN without spin), with D3(BJ) added. From 1 choice of reacting atoms it relaxed 80 poses with the bonds half made, tried to climb from 15 of them to saddles, and drove the bonds from 10 other starts, and found 5 paths, repeats included. The lowest paths, if any, were then tried in DFT. A lower path, or another reaction altogether, may exist. Any barrier between the gas and the path's start wasn't searched for in DFT. Beside those counts, a second search from 31 new starts, with another learned potential, offered DFT no further path. Paths that begin after some other reaction were refused. The lowest product was also sought by a second search, from new starts. The searches for paths gave DFT none of this step. In a further try DFT led the etchant to the bond along 5 open lines, which PET-MAD had helped to choose. On a line, one of the etchant's atoms was held near points 0.2 Å apart while the rest relaxed roughly, and was then let go. Saddles were sought freely from the humps of any line that ended as asked. Of 5 starts, 4 gave the step's new bonds with no other change, and 1 took the etchant to another atom or bond. The path that is given came from that try.", "clusters": "A value “on a cluster” is the slab's in HSE06-D3(BJ), plus the named method's less HSE06-D3(BJ)'s on H13Ge5O2, which is cut from each structure around the reacting atoms, with H on its 9 cut bonds. A gas is its own cluster. Those runs are the DFT code's, all-electron and scalar-relativistic, with the functionals in x2c-TZVPPall with added diffuse functions, and with no counterpoise correction. CCSD(T) is on restricted Hartree–Fock orbitals, with a frozen core and frozen natural orbitals, in x2c-TZVPPall, and MP2 adds the step to x2c-QZVPPall with diffuse functions, without extrapolating. Whatever the cluster leaves out, such as most of a molecule's binding by dispersion, stays the hybrid's. As a test of the cut, the change from r²SCAN+rVV10 to HSE06-D3(BJ) in the reaction energy differs by 0.08 eV between cluster and slab, or 8% of that value.", "zero_point_terms": "They are harmonic, from the vibrations of 11 atoms at and around the reacting bonds, with all the others held.", "warnings": "The optimiser's points go through the program's interface for dynamics, which can warn of a trajectory's energy whenever the search jumps to an unrelated structure. A real change of electronic state at a given structure shows against its single point, and is then listed as a doubt."}, "known_errors": ["For five abstractions of H from silanes and germane by H or Br atoms in the gas, whose measured activation energies are 0.03 to 0.22 eV, r²SCAN+rVV10 and HSE06-D3(BJ) gave no barrier, and CCSD(T) on r²SCAN+rVV10's paths was 67% too low, so all missed our mark. The highest step of one atom's removal didn't predict the measured activation energies of eight whole etches of Si and SiO₂, and missed our mark. Three of those, all by halogens or their atoms, had a stage for which no path to a stable product was found, and the other five were off by 0.8 eV on average (about 80%).", "In a random 44 steps with a whole barrier, a harder search from another seed moved that by a mean 0.04 eV (3%), and lowered no highest saddle by over 0.05 eV, but in two it found only a barrier 0.3 or 0.5 eV (5 or 48%) higher. Of eight with a partial or stray path, it lowered one by 1.05 eV (75% of those barriers' mean). Of 11 with no barrier, it gave a saddle in one. ", "Energies are electronic ones, extrapolated to no smearing, with no zero-point, thermal or entropy terms and no spin–orbit coupling. They hold for this slab and coverage, and the slab's size wasn't varied for this case."], "doubts": ["Semilocal DFT spreads an unpaired electron too widely, which usually lowers a radical's barriers, and can remove them."], "reacting_bonds": {"mechanism_searched": "The radical binds to the reacting Ge atom, and the bond parts. An attack on the bond's other atom is another step.", "site_and_mechanism": "directly", "bonds_to_form": ["Ge72–H78"], "bonds_to_break": ["Ge72–Ge46"]}, "outcome": "No barrier was found along this path. DFT followed it to the reacted state. It starts 0.07 eV below the reactants apart, with the gas's nearest atom 2.4 Å from one of the surface's. The etchant was led in along one line, and was let go 1.7 Å from the atom at which it was aimed. From any point to a later one the energy rose by no more than 0.01 eV. The step's largest rise is from the path's end to the products apart. A free etchant may well be drawn to another atom first.", "values": [{"quantity": "barrier from the path's start to its end", "definition": "No saddle was found, in r²SCAN+rVV10. The other methods didn't test that.", "eV": {"r²SCAN+rVV10": 0.0}}, {"quantity": "largest rise", "definition": "Each method's own largest rise from one state to a later one, between the reactants and the products, among the states that it calculated. In r²SCAN+rVV10 it's from the path's end to the products apart.", "eV": {"r²SCAN+rVV10": 0.35, "CCSD(T) on a cluster": 0.36, "HSE06-D3(BJ)": 0.41, "rev-vdW-DF2": 0.31, "RPBE": 0.0, "ωB97M-V on a cluster": 0.38}, "agreement": "The slab's 3 methods with dispersion span 0.10 eV, or 29% of r²SCAN+rVV10's value.", "zero_point_term_to_add_eV": {"r²SCAN+rVV10": -0.01}}, {"quantity": "reaction energy", "definition": "The energy of the products apart less that of the reactants apart. It's negative where the step releases energy. The surface after was relaxed from this path's end, and may not be in its lowest form.", "eV": {"r²SCAN+rVV10": -0.93, "CCSD(T) on a cluster": -0.83, "HSE06-D3(BJ)": -0.74, "rev-vdW-DF2": -1.08, "RPBE": -1.44, "ωB97M-V on a cluster": -0.88}, "agreement": "The slab's 3 methods with dispersion agree on the sign, and span 0.34 eV, or 37% of r²SCAN+rVV10's value. RPBE, without dispersion, has the same sign as r²SCAN+rVV10.", "zero_point_term_to_add_eV": {"r²SCAN+rVV10": 0.2}}, {"quantity": "reaction energy before anything leaves", "definition": "The energy of the path's end less that of the reactants apart.", "eV": {"r²SCAN+rVV10": -1.28, "CCSD(T) on a cluster": -1.19, "HSE06-D3(BJ)": -1.16, "rev-vdW-DF2": -1.39, "RPBE": -1.26, "ωB97M-V on a cluster": -1.26}, "agreement": "The slab's 3 methods with dispersion agree on the sign, and span 0.23 eV, or 18% of r²SCAN+rVV10's value. RPBE, without dispersion, has the same sign as r²SCAN+rVV10.", "zero_point_term_to_add_eV": {"r²SCAN+rVV10": 0.21}}, {"quantity": "desorption energy of what leaves", "definition": "The energy of the products apart less that of the path's end. It includes the surface's relaxation afterwards, and no barrier to it was searched for.", "eV": {"r²SCAN+rVV10": 0.35, "CCSD(T) on a cluster": 0.36, "HSE06-D3(BJ)": 0.41, "rev-vdW-DF2": 0.31, "RPBE": -0.17, "ωB97M-V on a cluster": 0.38}, "agreement": "The slab's 3 methods with dispersion agree on the sign, and span 0.10 eV, or 29% of r²SCAN+rVV10's value. RPBE, without dispersion, has the opposite sign to r²SCAN+rVV10.", "zero_point_term_to_add_eV": {"r²SCAN+rVV10": -0.01}}], "notes": ["A separate search over sites and conformers found no product of this equation alone that lies more than 0.05 eV below this path's."], "states": {"about": "All of these are r²SCAN+rVV10's, unless a key names another method. An atom's number is its place in the cell, and a bonded neighbour is any atom within about 1.3 times the sum of the covalent radii, which at a saddle can be a mere contact. Energies count from the surface before the step, with any arriving gas far away. Stiff vibrations are the harmonic ones above 1300 cm⁻¹, of the atoms around the reacting bonds alone. Bader's charges are left out where their basins were doubtful, and on a slab with covalent bonds between like atoms, where their signs can mislead. Löwdin's are on another scale, and are too positive by the electrons that their orbitals miss, as their mean shows. Atoms' moments are Hirshfeld's. A slab's gap and edges are those of the whole thin slab at its k-points, surface states and underside included, so they aren't the material's own. Those points omit Γ, so they can overstate even the slab's gap, and serve only to compare states. Where a molecule has no bound empty level, its LUMO is a state of its box. The dipole is the whole cell's, and is positive where its positive end is on top.", "in_order": [{"state": "the surface before the step", "is": "a minimum", "lengths_Å": {"Ge72–Ge46": 2.42}, "stiff_vibrations_per_cm": [2100, 3773, 3815], "bonded_neighbours_Å": {"Ge46": "Ge72 2.42, Ge37 2.44, Ge39 2.44, Ge40 2.44", "Ge72": "H73 1.53, O76 1.78, O74 1.79, Ge46 2.42"}, "loewdin_charges_e": {"Ge46": -0.04, "Ge72": 1.01, "mean of all atoms": 0.03}, "gap_eV": {"r²SCAN+rVV10": 1.48, "HSE06-D3(BJ)": 1.82}, "band_edges_from_the_vacuum_eV": {"r²SCAN+rVV10": {"highest_filled": -4.72, "lowest_empty": -3.25}, "HSE06-D3(BJ)": {"highest_filled": -4.91, "lowest_empty": -3.08}}, "dipole_e_Å": -0.02}, {"state": "the arriving gas", "is": "an atom of H", "bonded_neighbours_Å": {"H78": "none"}, "loewdin_charges_e": {"H78": 0.0, "mean of all atoms": 0.0}, "moments_muB": {"molecule": 1.0, "H78": 1.0}}, {"state": "the path's start", "is": "no minimum, but the outer end of the line along which the etchant was led", "energy_eV": -0.07, "lengths_Å": {"Ge72–H78": 3.21, "Ge72–Ge46": 2.42}}, {"state": "the path's end", "is": "a minimum", "energy_eV": -1.28, "lengths_Å": {"Ge72–H78": 1.52, "Ge72–Ge46": 3.59}, "stiff_vibrations_per_cm": [2159, 2179, 3769, 3778], "bonded_neighbours_Å": {"Ge46": "Ge39 2.43, Ge40 2.43, Ge37 2.44", "Ge72": "H73 1.52, H78 1.52, O76 1.77, O74 1.79", "H78": "Ge72 1.52"}, "loewdin_charges_e": {"Ge46": 0.02, "Ge72": 1.11, "H78": -0.07, "mean of all atoms": 0.03}, "moments_muB": {"cell": -1.0, "Ge46": -0.48}, "gap_eV": {"r²SCAN+rVV10": 0.66, "HSE06-D3(BJ)": 1.0}, "dipole_e_Å": 0.03}, {"state": "the surface after the step", "is": "a minimum", "bonded_neighbours_Å": {"Ge46": "Ge39 2.44, Ge40 2.44, Ge37 2.44"}, "loewdin_charges_e": {"Ge46": 0.02, "mean of all atoms": 0.03}, "moments_muB": {"cell": -1.0, "Ge46": -0.55}, "gap_eV": {"r²SCAN+rVV10": 0.62, "HSE06-D3(BJ)": 0.95}, "band_edges_from_the_vacuum_eV": {"r²SCAN+rVV10": {"highest_filled": -4.7, "lowest_empty": -4.09}, "HSE06-D3(BJ)": {"highest_filled": -4.86, "lowest_empty": -3.91}}, "dipole_e_Å": -0.01}, {"state": "the leaving gas", "is": "a molecule of GeH₄O₂", "lengths_Å": {"Ge72–H78": 1.52}, "stiff_vibrations_per_cm": [2167, 2181, 3842, 3843], "bonded_neighbours_Å": {"Ge72": "H78 1.52, H73 1.52, O76 1.77, O74 1.77", "H78": "Ge72 1.52"}, "loewdin_charges_e": {"Ge72": 1.15, "H78": -0.07, "mean of all atoms": 0.05}, "homo_lumo_gap_eV": {"r²SCAN+rVV10": 6.96, "HSE06-D3(BJ)": 7.67}}]}, "structures": {"about": "Positions in Å of the reacting groups and the atoms that hold them, with the vacuum along +z. The minima and saddles are r²SCAN+rVV10's. The slab is periodic in its plane, so two bonded atoms may be printed a cell apart.", "the path's start": "Ge37 1.99 8.09 14.04; Ge39 4.01 4.60 14.05; Ge40 6.01 8.07 14.06; Ge46 3.99 6.92 14.82; Ge72 4.03 6.98 17.23; H73 2.88 6.36 18.03; O74 5.57 6.14 17.60; H75 5.72 6.07 18.55; O76 4.10 8.63 17.89; H77 4.77 9.16 17.45; H78 1.28 8.09 18.46", "the path's end": "Ge37 2.00 8.08 14.04; Ge39 4.01 4.62 14.07; Ge40 6.00 8.08 14.07; Ge46 4.00 6.92 14.84; Ge72 4.30 6.73 18.41; H73 4.74 6.72 19.86; O74 5.57 6.02 17.37; H75 6.41 6.48 17.45; O76 4.09 8.45 18.05; H77 3.65 8.59 17.20; H78 3.07 5.90 18.06"}, "run_times": ["relaxations with the learned potential PET-MAD and D3(BJ) (77 atoms): 62 s on 8 vCPUs (Intel Xeon).", "r²SCAN+rVV10 relaxation, with the learned potential PET-MAD choosing the steps, 11 runs (71 to 78 atoms): 57 to 1,547 s each on 16 vCPUs (AMD EPYC, AMD EPYC 9755, Intel Xeon, Intel Xeon 6975P-C).", "r²SCAN+rVV10 single point, with a search for lower electronic states, 13 runs (71 to 78 atoms): 91 to 717 s each on 16 vCPUs (AMD EPYC, Intel Xeon, Intel Xeon 6975P-C, Intel Xeon Platinum 8259CL, Intel Xeon Platinum 8488C).", "search for the step's paths with the learned potential PET-MAD and D3(BJ), 2 runs (78 atoms): 1,581 to 2,294 s each on 16 vCPUs (AMD EPYC).", "starts for a second search with the learned potential PET-MAD and D3(BJ), 2 runs (78 atoms): 132 to 198 s each on 8 vCPUs (AMD EPYC, Intel Xeon).", "searches for saddles and their ends with a learned potential, and not DFT, 2 runs (78 atoms): 55 to 68 s each on one shared H100.", "r²SCAN+rVV10 relaxation of a molecule in the DFT code, with the learned potential PET-MAD choosing the steps, 4 runs (1 to 7 atoms): 28 to 45 s each on 8 vCPUs (AMD EPYC, AMD EPYC 9755, Intel Xeon).", "r²SCAN+rVV10 single point of a molecule in the DFT code, with a search for lower electronic states, 4 runs (1 to 7 atoms): 28 to 40 s each on 8 vCPUs (AMD EPYC, AMD EPYC 9755).", "r²SCAN+rVV10 search for saddles and their ends in the DFT code, with the learned potential PET-MAD choosing the steps, 2 runs (78 atoms): 5,775 to 27,613 s each on 16 vCPUs (AMD EPYC, Intel Xeon 6975P-C).", "search for the lowest product with the learned potential PET-MAD and D3(BJ), 2 runs (78 atoms): 132 to 352 s each on 16 vCPUs (AMD EPYC).", "first guesses at the step's saddles with the learned potential PET-MAD and D3(BJ) (78 atoms): 212 s on 16 vCPUs (AMD EPYC).", "relaxations with a learned potential, and not DFT (71 atoms): 7 s on one shared H100.", "checks of the proposed structures with the learned potential PET-MAD and D3(BJ) (78 atoms): 52 s on 8 vCPUs (Intel Xeon).", "rev-vdW-DF2 single point of a molecule in the DFT code, with a search for lower electronic states, 3 runs (1 to 7 atoms): 19 to 44 s each on 8 vCPUs (AMD EPYC, AMD EPYC 9755, Intel Xeon).", "RPBE single point of a molecule in the DFT code, with a search for lower electronic states, 3 runs (1 to 7 atoms): 10 to 71 s each on 8 vCPUs (AMD EPYC, AMD EPYC 9755, Intel Xeon).", "HSE06-D3(BJ) single point of a molecule in the DFT code, with a search for lower electronic states, 3 runs (1 to 7 atoms): 23 to 74 s each on 8 vCPUs (AMD EPYC, AMD EPYC 9755, Intel Xeon).", "rev-vdW-DF2 single point, with a search for lower electronic states, 3 runs (71 to 78 atoms): 80 to 209 s each on 16 vCPUs (AMD EPYC, AMD EPYC 9755, Intel Xeon).", "RPBE single point, with a search for lower electronic states, 3 runs (71 to 78 atoms): 77 to 172 s each on 16 vCPUs (AMD EPYC, Intel Xeon 6975P-C).", "HSE06-D3(BJ) single point, with a search for lower electronic states (77 atoms): 1,079 s on 16 vCPUs (AMD EPYC).", "HSE06-D3(BJ) single point, with a search for lower electronic states, 2 runs (71 to 78 atoms): 22 to 50 s each on one H100.", "r²SCAN+rVV10 force constants by finite differences in the DFT code, 6 runs (71 to 78 atoms): 789 to 3,897 s each on 16 vCPUs (AMD EPYC, AMD EPYC 9755, Intel Xeon 6975P-C).", "r²SCAN+rVV10 force constants by finite differences in the DFT code, 3 runs (1 to 7 atoms): 150 to 186 s each on 8 vCPUs (AMD EPYC, AMD EPYC 9755, Intel Xeon).", "single points on a second search's paths with the learned potential PET-MAD and D3(BJ) (78 atoms): 52 s on 4 vCPUs (Intel Xeon).", "search for open lines to the bond with the learned potential PET-MAD and D3(BJ) (78 atoms): 512 s on 16 vCPUs (AMD EPYC).", "r²SCAN+rVV10 search for a direct attack in the DFT code, with the learned potential PET-MAD choosing the steps, 5 runs (78 atoms): 1,047 to 16,303 s each on 16 vCPUs (AMD EPYC 9755, Intel Xeon 6975P-C, Intel Xeon Platinum 8488C).", "rev-vdW-DF2 single points on 2 structures in the DFT code, with a search for lower electronic states (78 atoms): 535 s on 16 vCPUs (AMD EPYC 9755).", "RPBE single points on 2 structures in the DFT code, with a search for lower electronic states (78 atoms): 740 s on 16 vCPUs (Intel Xeon Platinum 8259CL).", "HSE06-D3(BJ) single points on 2 structures in the DFT code, with a search for lower electronic states (78 atoms): 45 s on one H100.", "single points of a molecule or a capped cluster in HSE06-D3(BJ), ωB97M-V, r²SCAN+rVV10, in a triple-zeta basis, in the DFT code, 5 runs (1 to 20 atoms): 4 to 59 s each on 8 vCPUs (AMD EPYC, AMD EPYC 9755).", "CCSD(T) of a molecule or a capped cluster in a triple-zeta basis, with MP2 in a quadruple-zeta one, in the DFT code, 2 runs (19 to 20 atoms): 80 to 985 s each on 32 vCPUs (AMD EPYC 9755, Intel Xeon Platinum 8259CL).", "CCSD(T) of a molecule or a capped cluster in a triple-zeta basis, with MP2 in a quadruple-zeta one, in the DFT code, 2 runs (1 to 7 atoms): 3 to 18 s each on 8 vCPUs (AMD EPYC, AMD EPYC 9755).", "CCSD(T) of a molecule or a capped cluster in a triple-zeta basis, with MP2 in a quadruple-zeta one, in the DFT code (13 atoms): 151 s on 16 vCPUs (AMD EPYC 9755)."]}